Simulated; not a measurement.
{"step": "Ta(N(CH3)2)(NH3)* → Ta(N(CH3)2)(NH2)* + H*", "face": "ε-TaN(10-11)", "about": "Part of a network of reactions for the thermal atomic layer deposition of TaN on itself. The slab was cut from the crystal at rev-vdW-DF2's lattice (a = 5.210, c = 2.913 Å), and is 9.2 Å thick, with its lowest 58% of atoms held and N outermost. In rev-vdW-DF2 it had the lowest surface energy of 12 endings with the film's own formula, of 4 low-index faces that aren't polar, each in its smallest cell. In rev-vdW-DF2's tests of this slab with Cl, CO and an adatom, a finer k-mesh than the energies' moved an energy of adsorption by up to 0.02 eV (0.7%), a wider cell (where the site was the same) by 0.006 eV (0.3%), and more held layers by 0.03 eV (1.1%), where the percentages are of those energies' mean size. Vibrations are taken on a rigid slab, so by the reduced mass the stretch of a bond to one of its N, other than H's, can be a quarter or more too low. The film is taken to be this form of the crystal, though it may grow in another, or be amorphous.", "method": "Plane-wave PAW DFT in our DFT code. rev-vdW-DF2 made the structures and vibrations, from starts that learned potentials proposed, and r²SCAN+rVV10, optB88-vdW and RPBE are single points on those structures. optB88-vdW is close kin to rev-vdW-DF2, so their agreement shows little, and RPBE has no dispersion, so it binds large fragments too weakly. A star marks what is adsorbed. Each fragment is alone in its cell on a clean face, where a film that grows is crowded and rough. Energies are electronic, with no zero-point energy unless they say so. The slab is Ta48N48, with its lowest 56 atoms held, in a cell of 1.12 nm² by 27.5 Å, with a dipole correction. Its k-mesh is 2×2 shifted for structures and 3×3 shifted for energies, which are extrapolated from a Gaussian smearing of 0.2 eV. Each energy had a search for lower electronic states. rev-vdW-DF2's also tested for a magnet, and the other methods have spin only where it found one. Wavenumbers are with the slab held still, so by the reduced mass the stretch of a bond to one of its atoms is too low, by up to about half where that atom is much the lighter. Reactants and products are each at their lowest found, and apart, from runs that aren't among those timed here. Atoms count as bonded within 1.22 times the sum of their covalent radii plus 0.1 Å, and hollows of different stacking aren't told apart.", "search": "The learned potential PET-MAD began 18 scans and 40 guesses with the bonds half made, and refined the lowest, which it also tried at 24 other places. Another learned potential climbed from 32 copies of the lowest tops. DFT tried 3 of the lowest paths, and a lower one may exist. Moves between sites and conformers are taken to be faster than the step. One calculator jumped between all these structures, which is the likely cause of any warning on its trajectory's energy.", "known_errors": ["Against 15 barriers of small molecules on Ru, Rh, Ir and NiAl, derived from measurements (three are those of functionals that match molecular beams, one of them RPBE), the mean absolute error was 0.41 eV (46% of the mean size) in rev-vdW-DF2, 0.50 (55%) in r²SCAN+rVV10, 0.35 (39%) in optB88-vdW and 0.16 (18%) in RPBE. On average rev-vdW-DF2 put the 7 from the gas 0.56 eV (77%) too low, the 5 splittings on the surface 0.29 eV (31%) too low and the 3 recombinations 0.28 eV (22%) too high. In rev-vdW-DF2, 29 differences between them of over 0.2 eV (0.87 on average) were 58% off, and 86% had the right sign. So rev-vdW-DF2 missed our pass mark (0.2 eV and 25%, with differences under 50% off and 85% right in sign). RPBE met it. Trends between faces are barely tested. No measured case had a halogen, a precursor or a large ligand, or was on Mo or a silicide.", "In all 26 whole reactions that were checked against tabulated enthalpies (of metal halides, carbonyls and RuO₄), all four methods put the way from the gaseous precursor to the film too far uphill, by a mean 1.6 to 1.9 eV a molecule (47% to 57% of the mean size). Their spread doesn't show this error, and how it's shared among the steps is unknown.", "A random 162 steps were searched again on PET-MAD alone, about three times as hard and from another seed. In rev-vdW-DF2 its top was over 0.1 eV lower (about 14% of a typical barrier) in 24, and that much higher in 11. Only 10 of the lower ones were converged saddles that lead to the products, and those were at most 0.5 eV lower.", "As a test of the program alone, VASP made r²SCAN+rVV10 single points on the same structures for 1099 steps of smaller fragments without spin. Its barriers differed from our DFT code's by a mean 0.004 eV (0.6% of their mean size), and by at most 0.03."], "outcome": "The top is a saddle that was converged on DFT's forces, with a negative curvature along its mode. DFT relaxations from its two sides gave the structures before and after it. Those could stop at 0.05 eV/Å, so either may be a shelf and no true minimum.", "top_above_the_reactants_eV": {"rev-vdW-DF2": 0.73, "r²SCAN+rVV10": 0.85, "optB88-vdW": 0.79, "RPBE": 1.01, "range": "0.28 eV, 33% of their mean size (0.12 eV without RPBE)"}, "reaction_energy_eV": {"rev-vdW-DF2": -1.51, "r²SCAN+rVV10": -1.55, "optB88-vdW": -1.56, "RPBE": -1.13, "range": "0.43 eV, 30% of their mean size (0.05 eV without RPBE)", "signs": "agree"}, "rates": {"about": "By transition-state theory, at kT/h over the highest in free energy of the top and the two sides, with no tunnelling, diffusion or count of equivalent paths. Where two fragments meet, a constant is per site, and is to be multiplied by both coverages. The adsorbate's atoms vibrate harmonically on a rigid slab, with imaginary modes and those under 50 cm⁻¹ raised to that, which understates the entropy of what is loosely bound.", "°C": [200, 300, 400], "forward": {"rev-vdW-DF2_zero_point_change_to_the_top_eV": -0.19, "rev-vdW-DF2_prefactor_over_the_top_at_300_°C_per_s": "1.1e+12", "log10_rate_constant_per_s": {"rev-vdW-DF2": [6.3, 7.4, 8.1], "r²SCAN+rVV10": [5.0, 6.3, 7.2], "optB88-vdW": [5.7, 6.8, 7.6], "RPBE": [3.3, 4.9, 6.0], "range": [3.0, 2.5, 2.1], "range_without_RPBE": [1.3, 1.1, 0.9]}}, "backward": {"rev-vdW-DF2_zero_point_change_to_the_top_eV": -0.08, "rev-vdW-DF2_prefactor_over_the_top_at_300_°C_per_s": "6.5e+13", "log10_rate_constant_per_s": {"rev-vdW-DF2": [-9.2, -5.1, -2.2], "r²SCAN+rVV10": [-10.9, -6.5, -3.4], "optB88-vdW": [-10.4, -6.1, -3.0], "RPBE": [-8.2, -4.2, -1.5], "range": [2.7, 2.3, 1.9], "range_without_RPBE": [1.7, 1.4, 1.2]}}}, "in_rev-vdW-DF2": {"apart": {"Ta(N(CH3)2)(NH3)*": "Ta to 2 N and 4 Ta", "Ta(N(CH3)2)(NH2)*": "Ta to 1 N and 4 Ta; N to 1 Ta (×2)", "H*": "H to 2 Ta"}, "along_the_path": {"before": {"eV_against_the_top_on_the_structures_mesh": -0.66, "parting_N11–H14_Å": 1.03, "bonded": "Ta to 2 N and 4 Ta; N to 1 Ta"}, "top": {"eV_against_the_top_on_the_structures_mesh": 0.0, "parting_N11–H14_Å": 1.4, "bonded": "Ta to 2 N and 4 Ta; N to 1 Ta"}, "after": {"eV_against_the_top_on_the_structures_mesh": -1.67, "parting_N11–H14_Å": 3.37, "bonded": "Ta to 2 N and 4 Ta; N to 1 Ta; H to 2 Ta"}}, "at_the_top": {"bonds_to_the_slab_Å": {"Ta1–N(s)": [2.01, 2.06], "Ta1–Ta(s)": [2.81, 3.0, 3.13, 3.32], "N6–Ta(s)": [2.24]}, "own_bonds_Å": {"Ta1–N6": 2.14, "C2–N6": 1.48, "N6–C7": 1.48, "Ta1–N11": 2.12, "Ta1–H14": 2.11}, "bader_charge_e": 0.61, "bader_charges_e": {"Ta1": 1.68, "C2": 0.29, "N6": -1.21, "C7": 0.26, "N11": -1.17}, "work_function_eV": {"clean": 4.28, "with_it": 3.23}, "d_band_centre_of_the_bonded_atoms_when_clean_eV": 0.95, "largest_move_of_a_slab_atom_Å": 0.19, "wavenumbers_cm-1": "1293i 67 69 93 101 132 154 160 179 214 234 245 270 411 430 491 513 547 668 876 1002 1008 1061 1090 1117 1196 1231 1372 1396 1407 1426 1431 1443 1505 2870 2878 2928 2942 2954 3024 3357 3459", "structure_Å": "Ta1 0.00 0.00 1.02; C2 2.66 -0.98 2.46; H3 2.22 -1.04 3.47; H4 3.75 -0.80 2.56; H5 2.51 -1.94 1.94; N6 2.03 0.11 1.69; C7 2.23 1.38 2.43; H8 1.64 2.19 1.98; H9 1.94 1.26 3.49; H10 3.29 1.69 2.37; N11 -1.56 0.44 2.40; H12 -1.69 1.33 2.87; H13 -2.23 -0.24 2.77; H14 -1.95 0.81 1.11; Ta(s) -1.61 0.14 -1.28; Ta(s) 0.38 2.72 -0.85; Ta(s) 0.40 -2.48 -0.84; N(s) 0.49 0.65 -0.87; Ta(s) 2.60 0.06 -0.47; N(s) -1.14 -1.42 0.17"}}, "run_times": ["a search for a fragment's poses with the learned potential PET-MAD (110 atoms): 1,008 s on 16 vCPUs (Intel Xeon).", "a search for a step's saddles with the learned potential PET-MAD (110 atoms): 1,480 s on 16 vCPUs (Intel Xeon).", "rev-vdW-DF2 search for a saddle and its ends in our DFT code, with the learned potential PET-MAD choosing the steps, 2 runs (110 atoms): 882 to 4,653 s each on 16 vCPUs (AMD EPYC, Intel Xeon).", "rev-vdW-DF2 relaxation of a slab in our DFT code (96 atoms): 72 s on 16 vCPUs (AMD EPYC).", "rev-vdW-DF2 single point on a slab in our DFT code, with a search for lower electronic states, 3 runs (96 to 110 atoms): 88 to 722 s each on 16 vCPUs (AMD EPYC, Intel Xeon).", "r²SCAN+rVV10 single point on a slab in our DFT code, with a search for lower electronic states, 2 runs (96 to 110 atoms): 280 to 382 s each on 16 vCPUs (AMD EPYC).", "optB88-vdW single point on a slab in our DFT code, with a search for lower electronic states, 2 runs (96 to 110 atoms): 127 to 265 s each on 16 vCPUs (Intel Xeon).", "RPBE single point on a slab in our DFT code, with a search for lower electronic states, 2 runs (96 to 110 atoms): 103 to 113 s each on 16 vCPUs (AMD EPYC, Intel Xeon).", "searches for saddles and their ends with a learned potential, and not DFT (110 atoms): 9 s on one shared H100.", "rev-vdW-DF2 force constants of an adsorbate by finite differences in our DFT code, 3 runs (110 atoms): 797 to 999 s each on 16 vCPUs (AMD EPYC, Intel Xeon)."]}